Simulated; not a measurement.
{"formula": "Y2RhIr4Ge3", "space_group": "P-4m2", "property": "relaxed structure and formation energy", "method": {"name": "r²SCAN", "program": "our DFT code", "known_error": "On alloys and other crystals with few anions or none in our tests, it missed measured formation enthalpies by 0.05 eV per atom and volumes by 1.5% on average. Its competing phases and elements may have used any of our builds. Put on one zero, their energies agreed within 0.13 meV per atom in nine of ten, but about one magnetic run in fifty ended in another state."}, "notes": ["A learned potential took the relaxation's first steps, and DFT finished it. No distortion of lower symmetry was looked for, except any that an order of spins or orbitals brings, so the crystal may be unstable against one.", "The values with spin–orbit coupling rest on a further run, with no atom moved. All the others leave it out. In our tests on six compounds, our DFT code and VASP differed by 0.01 eV per atom on average in the coupling's effect on the formation energy.", "The hull is built from a list of measured and predicted phases of these elements, in the same method. Most of those were relaxed by a learned potential and then loosely by DFT, which in a few left the potential's cell as it was.", "In our tests the cohesive energies of 22 transition metals missed by 0.4 eV per atom on average, and a compound carries its elements' errors in proportion.", "The states at the Fermi level are averaged over about 0.1 eV.", "A label such as Ir1 counts that element's sites, in the structure's order.", "The formation energy is relative to hcp Y (ferromagnetic in r²SCAN, unlike the real metal; the moments lower that metal by about 40 meV per Y atom), fcc Rh, fcc Ir and diamond Ge.", "Our list of phases has no other structure of this formula, so none was compared."], "values": {"formation_energy_eV_per_atom": -0.757, "energy_above_hull_meV_per_atom": 81, "cohesive_energy_eV_per_atom": 6.14, "band_gap_eV": 0.0, "states_at_fermi_level_per_eV_per_atom": 0.43, "unenhanced_sommerfeld_coefficient_mJ_per_K2_per_mol_of_atoms": 1.02, "density_g_per_cm3": 11.89, "volume_Å3_per_atom": 17.71, "magnetic_order": "none", "formation_energy_with_spin_orbit_eV_per_atom": -0.744, "band_gap_with_spin_orbit_eV": 0.0, "states_at_fermi_level_with_spin_orbit_per_eV_per_atom": 0.44, "dimensions_of_bonding": 3, "is_polar": false, "nearest_neighbours_Å": {"Ir–Ge": 2.39, "Rh–Ir": 2.51, "Y–Ge": 3.15}, "neighbours": {"Y": "6 Ge (4 at 3.15 and 2 at 3.37 Å), 8 Ir (4 at 3.17 and 4 at 3.26 Å) and 2 Rh at 3.37 Å [1 more Ge at 3.88 Å]", "Rh": "4 Ir at 2.51 Å, 4 Ge at 2.92 Å and 4 Y at 3.37 Å [distorted cuboctahedron]", "Ir1 and Ir2": "4 Ge at 2.48 Å, 4 Ir at 2.92 Å and 4 Y at 3.26 Å", "Ir3": "3 Ge (1 at 2.39 and 2 at 2.51 Å), 2 Rh at 2.51 Å and 4 Y at 3.17 Å", "Ge1": "4 Ir at 2.51 Å, 4 Rh at 2.92 Å and 4 Y at 3.37 Å [distorted cuboctahedron]", "Ge2": "5 Ir (1 at 2.39 and 4 at 2.48 Å) and 4 Y at 3.15 Å"}, "shortest_distances_of_other_pairs_Å": {"Ge–Ge": 4.0}, "lowest_mixture_of_other_formulas": [{"formula": "Y4Ir7Ge6", "space_group": "Im-3m", "share_of_atoms": 0.661, "formation_energy_eV_per_atom": -0.942, "structure_is_by_analogy": true}, {"formula": "YRh6Ge4", "space_group": "P-6m2", "share_of_atoms": 0.183, "formation_energy_eV_per_atom": -0.78, "structure_is_by_analogy": true}, {"formula": "YIr2", "space_group": "Fd-3m", "share_of_atoms": 0.083, "formation_energy_eV_per_atom": -0.872, "structure_is_from": "the Materials Project"}, {"formula": "Ir", "share_of_atoms": 0.072}], "energy_above_that_mixture_meV_per_atom": 81}, "structure": {"cell": {"a": 4.135, "c": 10.355}, "sites": [["Y", "2g", 0, 0.5, 0.2564], ["Rh", "1a", 0, 0, 0], ["Ir", "1c", 0.5, 0.5, 0.5], ["Ir", "1d", 0, 0, 0.5], ["Ir", "2g", 0, 0.5, 0.8625], ["Ge", "1b", 0.5, 0.5, 0], ["Ge", "2g", 0, 0.5, 0.6316]], "relaxed_in": "r²SCAN", "before_relaxation": {"source": "a calculated one from the Alexandria database", "space_group": "P-4m2", "cell": {"a": 4.161, "c": 10.47}, "sites": [["Y", "2g", 0, 0.5, 0.2563], ["Rh", "1a", 0, 0, 0], ["Ir", "1c", 0.5, 0.5, 0.5], ["Ir", "1d", 0, 0, 0.5], ["Ir", "2g", 0, 0.5, 0.8613], ["Ge", "1b", 0.5, 0.5, 0], ["Ge", "2g", 0, 0.5, 0.6316]]}}, "notes_on_the_results": {"notes": ["No lower state came from starting with parallel or opposed spins."]}, "run_times": {"relaxation_and_ground_state": ["The learned potential PET-MAD, first guess at the structure, which DFT may not use (10 atoms): 29 s on 4 vCPUs (AMD EPYC).", "Our DFT code, r²SCAN single point, 8 runs (10 atoms): from 8 s (196 k-points, light settings) to 42 s (196 k-points, spin-polarised, light settings) on 4 vCPUs (Intel Xeon), summing to 2.9 min.", "Our DFT code, r²SCAN single point, 3 runs (20 atoms, spin-polarised, light settings): from 17 s (128 k-points) to 39 s (98 k-points) on 16 vCPUs, summing to 87 s.", "Our DFT code, r²SCAN relaxation (10 atoms, 256 k-points, 6 steps): 26 s on 16 vCPUs (Intel Xeon).", "Our DFT code, r²SCAN single point with band energies (10 atoms, 256 k-points, bands at 126 k-points): 23 s on 16 vCPUs (Intel Xeon).", "Our DFT code, r²SCAN single point with density of states (10 atoms, 147 k-points, 1,176-point k-mesh for the density of states): 23 s on 4 vCPUs (Intel Xeon).", "Our DFT code, r²SCAN+SOC single point with density of states (10 atoms, 147 k-points, 1,176-point k-mesh for the density of states): 59 s on 16 vCPUs (Intel Xeon).", "Together these used 67 vCPU-minutes."]}}